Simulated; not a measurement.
{"formula": "Rh2AuAl3", "space_group": "P4/mmm", "property": "Bader charges", "method": {"name": "r²SCAN, with Bader's analysis of the density", "program": "our DFT code", "known_error": "In our tests on over 100 crystals, our DFT code's and VASP's mean charges of an element differed by 0.01 e in the median, and by about 0.3 e at most, in perchlorates, where our DFT code's match a calculation with all the electrons."}, "notes": ["Sites are numbered by element in the order of the structure's list, and are given only where an element's atoms differ by 0.05 e or more.", "A Bader charge is not an oxidation state: in a salt it's usually smaller, and in an alloy it also counts how the atoms share the space.", "Our own script averages the atoms' charges, and gives any maximum of the density on a bond between two like atoms of a non-metal or metalloid to those atoms.", "Electrons between the atoms, as in an electride, count as an atom's unless the density has a maximum there.", "The values leave out spin–orbit coupling."], "values": {"mean_charges_e": {"Rh": -2.21, "Au": -1.58, "Al": 2.0}, "charges_of_unlike_sites_e": {"Al1": 2.04, "Al2": 1.98}, "mean_basin_volumes_Å3": {"Rh": 22.3, "Au": 23.4, "Al": 5.7}}, "structure": {"cell": {"a": 2.979, "c": 9.57}, "sites": [["Rh", "2g", 0, 0, 0.3407], ["Au", "1a", 0, 0, 0], ["Al", "1d", 0.5, 0.5, 0.5], ["Al", "2h", 0.5, 0.5, 0.187]], "relaxed_in": "r²SCAN", "starting_structure": "a calculated one from the Alexandria database"}, "ground_state": {"method": "r²SCAN", "program": "our DFT code", "energy_above_hull_meV_per_atom": 55, "magnetic_order": "none"}, "run_times": {"this_property": ["Our DFT code, r²SCAN single point with Bader charges (6 atoms, 1,014 k-points): 14 s on 4 vCPUs (Intel Xeon)."]}}